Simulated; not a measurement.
{"formula": "BaRuO4Br", "space_group": "C2/m", "property": "effective masses", "method": {"name": "r²SCAN without spin–orbit coupling or phonons, as the bare bands' conductivity masses, averaged over each edge's carriers at 300 K", "program": "The DFT code and BoltzTraP2 26.3.1"}, "notes": ["A carrier's mass is the harmonic mean over directions.", "The distance to the next band is the least at one k-point, among the states within 0.1 eV of the edge.", "The moments are held in their order, which a real crystal may have lost at 300 K. Another order, even of nearly the same energy, can halve or double a heavy mass.", "Values are capped at 50 mₑ. A heavier mass is only rough, and the interpolation's noise can make it far too light.", "The remaining notes are on the crystal's structure and ground state.", "r²SCAN can choose the wrong magnetic order, or give one to a crystal that really has none."], "caution": "Some of these results are doubtful; see the notes after them.", "values": {"electron_mass_mₑ": 26, "electron_masses_by_direction_mₑ": {"along b": 10, "at 4° from the normal to the ab plane": "over 50", "at 4° from a": "over 50"}, "electron_density_of_states_mass_mₑ": 17, "effective_density_of_conduction_states_at_300_K_per_cm3": 1.8e+21, "distance_to_the_next_conduction_band_of_its_spin_eV": 0.0, "hole_mass_mₑ": 3.6, "hole_masses_by_direction_mₑ": {"along c": 1.2, "along b": 47, "normal to the bc plane": "over 50"}, "hole_density_of_states_mass_mₑ": 7.2, "effective_density_of_valence_states_at_300_K_per_cm3": 4.8e+20, "distance_to_the_next_valence_band_of_its_spin_eV": 0.0}, "structure": {"cell": {"a": 11.235, "b": 8.019, "c": 7.469, "beta": 100.97}, "sites": [["Ba", "4i", 0.2202, 0, 0.1407], ["Ru", "4i", 0.373, 0, 0.7427], ["Br", "4i", 0.0419, 0, 0.7549], ["O", "4i", 0.2966, 0, 0.5221], ["O", "4i", 0.4725, 0, 0.2253], ["O", "8j", 0.1717, 0.3303, 0.1398]], "relaxed_in": "r²SCAN", "starting_structure": "a calculated one from the Alexandria database"}, "ground_state": {"method": "r²SCAN", "program": "dft", "energy_above_hull_meV_per_atom": 95, "magnetic_order": "antiferromagnetic"}, "notes_on_the_results": {"notes": ["Electrons: 10.4 mₑ along b, 79 at 4° from the normal to the ab plane and 180 at 4° from a, with a harmonic mean of 26.1. Their density-of-states mass, with all bands and valleys, is 17.0 mₑ. At the edge's own wavevector, the next band of its spin lies 0.03 eV higher. Among the states within 0.1 eV of the edge, that vertical distance falls to zero.", "Holes: 1.24 mₑ along c, 47.3 along b and 99 normal to the bc plane, with a harmonic mean of 3.57. Their density-of-states mass, with all bands and valleys, is 7.16 mₑ. At the edge's own wavevector, the next band of its spin lies 0.05 eV lower. Among the states within 0.1 eV of the edge, that vertical distance falls to zero.", "The gap of these bands, 0.27 eV, is well under HSE06's, 0.90, so their edges may be other states than the real ones, or have other shapes.", "The magnetic cell is twice as large as the crystal's primitive cell. That folds the bands, so the next band can be the same one, brought from another wavevector.", "The interpolation failed our checks on a uniform k-mesh of 90 points, so these masses are from one of 224, with any finer points near the band edges.", "A check of the slopes at some points suggests that the interpolation makes the electrons about 7% too light.", "The remaining notes are on the crystal's structure and ground state.", "Without a U, the gap in r²SCAN of a compound with moments on an open d shell can be several times too narrow.", "The ground state leaves out spin–orbit coupling, which is strong on Ru, and can change or remove the moments, and with them the order and any gap."], "on_the_method": {"known_error": "We have no test on magnets or on bands as narrow as its electrons' and holes', whose masses depend strongly on the functional, and whose real carriers often hop as small polarons."}}, "run_times": {"this_property": ["r²SCAN single point with band energies, 13 runs (28 atoms, 72 k-points, spin-polarised): from 24 s (bands at 27 k-points) to 4.8 min (bands at 320 k-points) on 16 vCPUs, summing to 27 min.", "BoltzTraP2, band interpolation and Boltzmann transport (28 atoms, 16 bands, 484 irreducible k-points): 6 s on 4 vCPUs (AMD EPYC).", "BoltzTraP2, band interpolation and Boltzmann transport (28 atoms, 16 bands, 1,287 irreducible k-points): 63 s on 32 vCPUs (AMD EPYC).", "Together these used 7.7 vCPU-hours."]}}